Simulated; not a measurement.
{"formula": "Ba2NpHfO6", "space_group": "C2/m", "property": "Bader charges", "method": {"name": "r²SCAN+U (U = 1 eV on Np), with Bader's analysis of the density", "program": "our DFT code", "known_error": "In our tests on over 100 crystals, our DFT code's and VASP's mean charges of an element differed by 0.01 e in the median, and by about 0.3 e at most, in perchlorates, where our DFT code's match a calculation with all the electrons."}, "notes": ["A Bader charge is not an oxidation state: in a salt it's usually smaller, and in an alloy it also counts how the atoms share the space.", "Our own script averages the atoms' charges, and gives any maximum of the density on a bond between two like atoms of a non-metal or metalloid to those atoms.", "The values leave out spin–orbit coupling.", "The remaining notes are on the crystal's structure and ground state.", "The ground state's moments on neptunium are the spins alone, without the orbital moments that spin–orbit coupling brings. The real moments on neptunium, and their order, may be quite different, or they may vanish.", "With spin–orbit coupling a gap in r²SCAN+U is usually too narrow, so it needn't be nearer the real one than the gap without.", "r²SCAN+U can choose the wrong magnetic order, or give one to a crystal that really has none."], "structure": {"cell": {"a": 10.496, "b": 6.067, "c": 6.102, "beta": 125.39}, "sites": [["Ba", "4i", 0.2494, 0, 0.7459], ["Np", "2a", 0, 0, 0], ["Hf", "2d", 0, 0.5, 0.5], ["O", "4i", 0.2588, 0, 0.2017], ["O", "8j", 0.0303, 0.2577, 0.2896]], "relaxed_in": "r²SCAN+U (U = 1 eV on Np)", "starting_structure": "a calculated one from the Open Quantum Materials Database"}, "values": {"mean_charges_e": {"Ba": 1.57, "Np": 2.47, "Hf": 2.68, "O": -1.38}, "mean_basin_volumes_Å3": {"Ba": 23.3, "Np": 15.9, "Hf": 9.9, "O": 14.3}}, "ground_state": {"method": "r²SCAN+U", "program": "our DFT code", "energy_above_hull_meV_per_atom": 14, "magnetic_order": "antiferromagnetic"}, "notes_on_the_results": {"notes": ["The remaining notes are on the crystal's structure and ground state.", "The crystal's relaxation began in space group P-1 with 10 atoms in the primitive cell, and ended within 0.03 Å of the higher symmetry of space group C2/m."]}, "run_times": {"this_property": ["Our DFT code, r²SCAN+U single point with Bader charges (20 atoms, 108 k-points, spin-polarised): 83 s on 16 vCPUs (Intel Xeon)."]}}